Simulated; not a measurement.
{"material": "amorphous HfSiO₄", "defect": "Zr in place of Hf", "method": "These results are calculated by density functional theory, in the hybrid HSE06 unless a key names another functional. The film is modelled by 6 periodic cells, with no surface, which were chosen from 8 for a low energy, a wide gap and few dangling bonds. First the learned potential PET-MAD-S 1.6 quenched them from the melt at about 70 K/ps, with springs to keep hot anions from pairing. r²SCAN then aged each by keeping whichever of over 100 local disturbances lowered it, and r²SCAN+rVV10 relaxed it to zero stress. Plain r²SCAN then relaxed its atoms once more. Each site is a random Hf atom of a cell. The film only relaxes about the defect, and isn't melted or annealed with it, so an impurity that was there during growth may be bonded otherwise. Our plane-wave PAW DFT code relaxed each charge at fixed volume and spin, first in r²SCAN (500 eV) from distorted starts and from the neighbouring charges' structures, and then in HSE06 (450 eV) from the best of those, at Γ. Spin–orbit coupling and zero-point motion are left out. Charged cells have Kumagai and Oba's correction, and vertical levels that of Gake et al., both in our own code, with the film's dielectric constants from perturbation theory in r²SCAN, at Γ in one to three of its cells. A carrier that is trapped away from the defect gets a point charge of its own, even in a neutral cell. Where such a neutral has one pair and no spin, the defect's point charge is shifted by the dipole of the ions' moves. With a distant carrier the correction is rough, and can be off by more than the error stated below.", "known_error": "In our tests, mostly on vacancies, H and main-group guests in oxides and nitrides, a site's thermodynamic level in HSE06 moved by 0.05 eV in VASP at the same structures (root mean square), by 0.2 in a cell four times as large, and by 0.2 with 60% more starts, which moved a mean of six sites by 0.1. Most hardly moved, and a few by 1 eV or more. Those starts moved HSE06's vertical levels by 0.4 eV, and formation energies in both HSE06 and r²SCAN by 0.2, apart from two sites in Si₃N₄. Where we compared them, HSE06's gaps of such cells lay from about 1.5 eV under measured ones (SiO₂ and AlN) to about 1 over (Nb₂O₅), so whether a level near an edge is in a real film's gap isn't settled.", "check_against_measurements": "In HSE06, eleven vertical levels in amorphous oxides were 0.9 eV from measured absorption, photoemission and detrapping energies (root mean square), which misses our bar of 0.6, though an absorption also has the attraction that these leave out. The error in a change was 1.2 eV, against 2.1 for predicting none. HSE06's thermodynamic levels in two silicate glasses failed against redox potentials in melts: under 80% of pairs were in order, and changes were worse than predicting none. A melt compensates each charge and these cells don't, and the errors follow the defect's charge, by about 1 eV for each unit.", "definitions": "A level is the Fermi level at which two relaxed charges are equal in energy, whatever barrier lies between them. A vertical level keeps the atoms of its first charge, and has no attraction between electron and hole. Each method's edges are its own highest filled and lowest empty levels of the same cell with nothing added. They can be tail states, and they and the film's own traps can lie on the miscoordinated atoms that a fast quench leaves. U is the level at which a charge gains an electron less that at which it loses one. It is given only at sites where every carrier is on or beside the defect, and the spin on the Zr changes in both steps with no bond between anions made or broken, so its mean needn't be the difference of the mean levels. A carrier counts as spread if under about half of it lies in a sphere of 15 atoms' volume. So small a cell can't hold a shallow, hydrogen-like state. A state with no unpaired electron is spin-restricted. Each method has its own state of each charge, which is the lowest that it found before any correction, except that one with a spread carrier has to be 0.7 eV lower to count, and one with a carrier trapped elsewhere 0.5 eV. Charges that weren't tried can be lower, as the film itself can trap further carriers. A bond is any contact within 0.45 Å of the covalent radii's sum that no third atom bridges at over 80°. But two cations, or two anions, that have two N or O neighbours in common count as bonded only if they share a filled orbital near the gap. Formation energies have the Fermi level at the method's own valence edge, and exchange atoms with ω-Zr and hcp Hf. They leave out what the glass itself gained, where undoing the defect shows a gain. If the Zr held all the change, its formal valence would be the charge plus 4. An atom's spin or share is that in its Voronoi cell. Where a state lists contacts between the film's cations, two that have an N or O neighbour in common appear only if they share a filled orbital near the gap. A real bond can be missing from that list.", "charges_tried": ["+1", "0", "−1"], "site": "2 of 6", "place_angstrom": [9.83, 2.53, 3.53], "bonds_of_the_Hf_that_was_there_in_r2scan": "O at 1.87, O at 1.95, O at 2.02, O at 2.09, O at 2.60, O at 2.61 Å", "the_host_cells_atoms_by_number_of_bonds_in_r2scan": {"Hf": {"5": 3, "6": 8, "7": 5, "8": 2}, "O": {"2": 35, "3": 32, "4": 5}, "Si": {"4": 18}}, "structure_before_relaxing_made_from_the_r2scan_host": {"lattice_angstrom": [[11.216, -0.168, -0.146], [-0.168, 11.274, -0.493], [-0.139, -0.49, 11.715]], "positions_angstrom": {"Hf1": [1.93, 1.25, 8.39], "Hf2": [2.91, 9.06, 1.54], "Hf3": [10.09, 8.39, 4.92], "Hf4": [0.16, 4.84, 1.02], "Hf5": [9.53, 5.81, 10.0], "Hf6": [2.87, 10.13, 9.76], "Hf7": [6.29, 4.38, 2.33], "Hf8": [3.73, 6.86, 9.02], "Hf9": [10.75, 9.46, 1.72], "Hf10": [5.75, 0.67, 1.84], "Hf11": [1.45, 8.65, 7.02], "Hf12": [9.43, 9.12, 8.58], "Hf13": [6.83, 5.53, 8.17], "Hf14": [1.08, 7.36, 10.75], "Hf15": [6.08, 7.21, 0.32], "Hf16": [0.97, 0.13, 5.03], "Hf17": [6.47, 8.53, 9.3], "O18": [9.74, 5.62, 2.14], "O19": [7.27, 0.01, 6.18], "O20": [1.06, 9.47, 5.3], "O21": [1.35, 10.7, 2.19], "O22": [5.61, 6.73, 10.04], "O23": [9.31, 8.12, 2.23], "O24": [11.22, 6.27, -0.28], "O25": [7.49, 9.39, 7.6], "O26": [4.58, 8.04, 1.12], "O27": [2.6, 1.83, 1.89], "O28": [9.45, 2.21, 8.17], "O29": [4.78, 4.81, 3.42], "O30": [7.71, 4.03, 3.76], "O31": [6.89, 4.81, 6.34], "O32": [3.09, 2.79, 7.92], "O33": [0.94, 1.02, 6.74], "O34": [7.64, 3.45, 0.33], "O35": [2.51, 5.75, 4.5], "O36": [10.19, -0.3, 8.95], "O37": [7.93, 9.89, 9.94], "O38": [8.47, 1.25, 4.09], "O39": [7.17, 4.47, 9.86], "O40": [9.7, 3.88, 11.03], "O41": [3.83, 0.64, 9.33], "O42": [7.16, 6.43, 2.04], "O43": [5.62, 9.14, 5.75], "O44": [0.48, 1.97, 9.48], "O45": [6.55, 2.37, 5.43], "O46": [9.89, 2.95, 1.48], "O47": [4.76, 4.96, 8.35], "O48": [11.25, 4.01, 7.08], "O49": [0.69, 6.78, 6.68], "O50": [2.0, 0.77, -0.49], "O51": [8.05, 7.11, 8.97], "O52": [5.71, 2.35, 10.27], "O53": [11.26, 1.35, 3.76], "O54": [1.95, -0.84, 8.53], "O55": [7.51, 0.28, 1.08], "O56": [3.42, 7.96, 6.87], "O57": [9.55, 10.2, 0.39], "O58": [0.28, 7.05, 3.86], "O59": [8.51, 6.8, -0.02], "O60": [8.97, 4.82, 8.13], "O61": [2.76, 0.8, 4.42], "O62": [4.92, 6.66, 5.15], "O63": [4.0, 4.26, 5.93], "O64": [10.4, 7.92, 9.88], "O65": [4.52, 8.95, 9.31], "O66": [2.79, 6.28, 10.58], "O67": [2.41, 8.95, 11.32], "O68": [0.91, 8.43, 1.08], "O69": [9.02, 3.35, 5.86], "O70": [3.8, 10.9, 1.83], "O71": [0.2, 5.91, 9.16], "O72": [5.77, 7.29, 7.58], "O73": [6.1, 0.27, 3.76], "O74": [1.98, 8.13, 9.0], "O75": [10.45, 9.96, 3.64], "O76": [1.57, 5.7, 2.08], "O77": [9.32, 1.36, 10.7], "O78": [4.89, 0.57, -0.14], "O79": [2.42, 5.34, 7.86], "O80": [9.3, 6.49, 4.73], "O81": [10.82, 4.25, 3.93], "O82": [3.54, 2.85, -0.38], "O83": [6.97, 9.04, -0.13], "O84": [8.25, 8.99, 5.14], "O85": [5.72, 2.57, 1.97], "O86": [-0.79, 8.85, 7.06], "O87": [5.74, 5.06, 0.31], "O88": [2.63, 7.98, 3.17], "O89": [1.11, 3.29, 0.37], "Si90": [7.08, 0.92, 4.85], "Si91": [2.23, 2.15, 0.32], "Si92": [10.29, 5.73, 3.76], "Si93": [9.19, 3.06, 0.0], "Si94": [7.47, 3.69, 5.36], "Si95": [4.91, 7.8, 6.26], "Si96": [8.21, -0.95, 0.35], "Si97": [8.7, 6.79, 1.59], "Si98": [3.6, 4.21, 7.48], "Si99": [6.42, 3.61, 10.97], "Si100": [4.05, 5.35, 4.75], "Si101": [7.13, 9.71, 6.02], "Si102": [10.17, 1.27, 9.29], "Si103": [1.81, 6.64, 3.36], "Si104": [4.61, 1.87, -1.09], "Si105": [2.7, 0.56, 2.85], "Si106": [0.77, 5.55, 7.69], "Si107": [9.69, 3.58, 7.34], "Zr108": [9.83, 2.53, 3.53]}}, "gap_in_hse06_ev": 6.01, "gap_in_r2scan_ev": 4.84, "levels": [{"charges": "+1/0", "above_valence_edge_in_hse06_ev": 0.42, "below_conduction_edge_in_hse06_ev": 5.59, "above_valence_edge_in_r2scan_ev": -0.26, "notes_on_hse06": ["Here the spin changes on the atoms beside the Zr, and hardly on the Zr itself."]}, {"charges": "0/−1", "above_valence_edge_in_hse06_ev": 5.73, "below_conduction_edge_in_hse06_ev": 0.28, "above_valence_edge_in_r2scan_ev": 4.82}], "vertical_levels": [{"from_charge": "+1", "to_charge": "0", "above_valence_edge_in_hse06_ev": 2.22, "below_conduction_edge_in_hse06_ev": 3.79}, {"from_charge": "−1", "to_charge": "0", "above_valence_edge_in_hse06_ev": 4.04, "below_conduction_edge_in_hse06_ev": 1.97}], "states_in_hse06": [{"charge": "+1", "unpaired_electrons": 1, "carriers": "on or beside the defect", "lowest_of_the_charges_tried_at_fermi_levels": "below 0.42 eV", "formation_energy_in_r2scan_ev": 0.33, "correction_included_in_hse06_ev": 0.11, "bonds_of_the_added_Zr": "O at 1.95, O at 2.00, O at 2.03, O at 2.07, O at 2.32, O at 2.55 Å", "atoms_with_most_spin": [{"atom": "O53", "spin": 0.86, "from_the_added_atom_angstrom": 2.0, "bonds": "Zr at 2.03, Hf at 2.22 Å"}], "other_minima": [{"uncorrected_energy_over_this_in_hse06_ev": -0.2, "unpaired_electrons": 1, "carriers": "some trapped elsewhere in the film"}, {"uncorrected_energy_over_this_in_hse06_ev": 0.08, "unpaired_electrons": 1}, {"uncorrected_energy_over_this_in_hse06_ev": 0.15, "unpaired_electrons": 1, "carriers": "some trapped elsewhere in the film"}], "unpaired_electrons_tried_in_either_method": [1], "starts": {"HSE06": 4, "r²SCAN": 9}, "largest_force_ev_per_angstrom": 0.02, "relaxed_positions_of_atoms_that_moved_over_0.15_angstrom": {"Hf3": [9.78, 8.3, 4.85], "Hf16": [1.15, 0.02, 5.17], "O20": [1.72, 9.61, 5.34], "O23": [9.33, 8.08, 2.44], "O27": [2.42, 1.79, 1.72], "O43": [5.46, 9.2, 5.89], "O44": [0.4, 2.09, 9.41], "O50": [1.98, 0.93, -0.78], "O53": [11.08, 1.23, 3.84], "O56": [3.41, 7.8, 6.99], "O61": [2.62, 1.08, 4.3], "O67": [2.33, 9.08, 11.33], "O75": [10.62, 9.85, 3.82], "O80": [9.29, 6.34, 4.73], "O84": [7.98, 8.87, 5.08], "O86": [-0.79, 8.94, 6.85], "O89": [1.13, 3.4, 0.21], "Si91": [2.21, 2.23, 0.16], "Zr108": [9.68, 2.65, 3.47]}}, {"charge": "0", "unpaired_electrons": 0, "lowest_of_the_charges_tried_at_fermi_levels": "above 0.42 eV and below 5.73 eV", "formation_energy_in_r2scan_ev": 0.08, "bonds_of_the_added_Zr": "O at 1.85, O at 1.96, O at 2.03, O at 2.13, O at 2.62, O at 2.65 Å", "unpaired_electrons_tried_in_either_method": [0], "starts": {"HSE06": 3, "r²SCAN": 10}, "largest_force_ev_per_angstrom": 0.013}, {"charge": "−1", "unpaired_electrons": 1, "carriers": "on or beside the defect", "lowest_of_the_charges_tried_at_fermi_levels": "above 5.73 eV", "formation_energy_in_r2scan_ev": 4.89, "correction_included_in_hse06_ev": 0.21, "bonds_of_the_added_Zr": "O at 1.84, O at 1.95, O at 2.09, O at 2.17 Å", "atoms_with_most_spin": [{"atom": "Zr108", "spin": 0.32}, {"atom": "Hf9", "spin": 0.28, "from_the_added_atom_angstrom": 4.0, "bonds": "O at 1.97, O at 2.00, O at 2.04, O at 2.16, O at 2.17 Å"}], "other_minima": [{"uncorrected_energy_over_this_in_hse06_ev": 0.13, "unpaired_electrons": 1}], "unpaired_electrons_tried_in_either_method": [1], "starts": {"HSE06": 2, "r²SCAN": 7}, "largest_force_ev_per_angstrom": 0.036, "relaxed_positions_of_atoms_that_moved_over_0.15_angstrom": {"Hf3": [9.82, 8.23, 4.77], "Hf9": [10.79, 9.62, 1.83], "Hf16": [1.3, 0.03, 5.17], "O20": [1.78, 9.55, 5.41], "O21": [1.51, 10.68, 2.32], "O23": [9.32, 8.14, 2.45], "O33": [1.13, 0.99, 6.82], "O38": [8.62, 1.17, 4.17], "O43": [5.47, 9.15, 5.82], "O46": [10.0, 2.98, 1.3], "O53": [11.54, 1.26, 3.94], "O56": [3.4, 7.79, 7.0], "O57": [9.49, 9.89, 0.38], "O58": [0.24, 6.9, 3.92], "O61": [2.99, 0.87, 4.42], "O64": [10.43, 7.96, 9.73], "O73": [6.25, 0.25, 3.7], "O75": [10.74, 9.78, 3.86], "O80": [9.25, 6.26, 4.69], "O81": [10.8, 4.06, 3.68], "O84": [8.01, 8.84, 5.04], "O86": [-0.8, 8.89, 6.83], "O89": [1.23, 3.38, 0.31], "Si92": [10.27, 5.54, 3.7], "Zr108": [10.06, 2.14, 3.29]}}]}